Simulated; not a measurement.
{"formula": "CaGeSe2", "space_group": "P2_1/m", "property": "relaxed structure and formation energy", "method": {"name": "r²SCAN+rVV10", "program": "dft"}, "notes": ["A learned potential took the relaxation's first steps, and DFT finished it. No distortion of lower symmetry was looked for, except any that an order of spins or orbitals brings, so the crystal may be unstable against one.", "The hull is built from a list of measured and predicted phases of these elements, in the same method. Most of those were relaxed by a learned potential and then loosely by DFT, which in a few left the potential's cell as it was.", "A label such as Se1 counts that element's sites, in the structure's order.", "The formation energy is relative to fcc Ca, diamond Ge and trigonal Se."], "caution": "Some of these results are doubtful; see the notes after them.", "structure": {"cell": {"a": 4.179, "b": 4.041, "c": 12.331, "beta": 108.93}, "sites": [["Ca", "2e", 0.1225, 0.25, 0.3723], ["Ge", "2e", 0.5765, 0.25, 0.8757], ["Se", "2e", -0.1742, 0.25, 0.1209], ["Se", "2e", 0.3766, 0.25, 0.6286]], "relaxed_in": "r²SCAN+rVV10", "before_relaxation": {"source": "a calculated one from the Open Quantum Materials Database", "space_group": "P2_1/m", "cell": {"a": 4.243, "b": 4.086, "c": 12.259, "beta": 99.07}, "sites": [["Ca", "2e", 0.1767, 0.25, 0.372], ["Ge", "2e", 0.3702, 0.25, 0.8489], ["Se", "2e", 0.0119, 0.25, 0.1371], ["Se", "2e", 0.3193, 0.25, 0.6241]]}}, "values": {"formation_energy_eV_per_atom": -1.224, "energy_above_hull_meV_per_atom": 66, "cohesive_energy_eV_per_atom": 4.14, "band_gap_eV": 0.99, "gap_is_direct": false, "least_direct_gap_eV": 1.0, "density_g_per_cm3": 4.56, "volume_Å3_per_atom": 24.62, "magnetic_order": "none", "dimensions_of_bonding": 3, "is_polar": false, "nearest_neighbours_Å": {"Ge–Se": 2.64, "Ca–Se": 2.9}, "neighbours": {"Ca": "6 Se at 2.90 to 2.99 Å [CaSe₆ octahedron, angles 87 to 93°]", "Ge": "6 Se at 2.64 to 3.20 Å", "Se1": "5 Ge (2 at 2.64, 1 at 2.86 and 2 at 3.20 Å) and 1 Ca at 2.94 Å", "Se2": "1 Ge at 2.89 Å and 5 Ca (2 at 2.90, 2 at 2.91 and 1 at 2.99 Å)"}, "shortest_distances_of_other_pairs_Å": {"Ge–Ge": 3.89}, "lowest_mixture_of_other_formulas": [{"formula": "CaSe", "space_group": "Fm-3m", "share_of_atoms": 0.5, "formation_energy_eV_per_atom": -2.337, "structure_is_from": "the Materials Project"}, {"formula": "GeSe", "space_group": "R-3m", "share_of_atoms": 0.5, "formation_energy_eV_per_atom": -0.242, "structure_is_from": "Alexandria"}], "energy_above_that_mixture_meV_per_atom": 66}, "notes_on_the_results": {"notes": ["The crystal's relaxation moved far from the starting structure.", "Through its 6 Se, Ca shares edges with 8 Ca and 4 Ge, and corners with 4 Ca (Ca–Se–Ca 180°) and 2 Ge. Through its 6 Se, Ge shares edges with 4 Ca and 8 Ge, and corners with 2 Ca and 4 Ge (Ge–Se–Ge 169°).", "The crystal's strongest bonds, judged by their lengths, formed layers before its relaxation, and now form a three-dimensional network. A bond that joins them, Ge–Se, has shortened from 4.11 to 2.86 Å.", "Another structure of this formula, one from Alexandria in space group Pm, lies 29 meV per atom below the crystal. That structure has a formation energy of −1.252 eV per atom and 24.9 Å³ per atom, and is listed with 4 atoms in its primitive cell. On its own mesh of k-points, that structure's gap is 1.3 eV in r²SCAN+rVV10.", "The GeSe in the mixture lies 29 meV per atom below a measured form, which is in space group Pnma (COD 1528768).", "No moments survive from a start with parallel spins.", "The band gap is indirect, from a point near k = (0.45, 0, −0.71) to a point near k = (0.45, 0, −0.25). At their nearest, the two edges' k-points lie 0.15 Å⁻¹ apart. The least direct gap lies at a point near k = (0.45, 0, −0.25). Here k is in the reciprocal axes of the conventional cell.", "At its size, the gap in r²SCAN+rVV10 is typically 20 to 40% too narrow, by our tests, and can be under half the real one."], "on_the_method": {"known_error": "On compounds with a large volume per atom in our tests, it missed measured formation enthalpies by 0.06 eV per atom and volumes by 1.7% on average. Its competing phases and elements may have used any of our builds. Put on one zero, their energies agreed within 0.13 meV per atom in nine of ten, but about one magnetic run in fifty ended in another state."}}, "run_times": {"relaxation_and_ground_state": ["The learned potential PET-MAD, first guess at the structure, which DFT may not use (8 atoms): 10 s on 4 vCPUs (Intel Xeon).", "r²SCAN+rVV10 single point (8 atoms, 50 k-points, spin-polarised): 23 s on 4 vCPUs (Intel Xeon).", "r²SCAN+rVV10 relaxation, 2 runs (8 atoms, 50 k-points): 20 s (2 steps) and 42 s (12 steps) on 4 vCPUs (Intel Xeon).", "r²SCAN+rVV10 relaxation (8 atoms, 196 k-points, 8 steps): 25 s on 16 vCPUs (Intel Xeon).", "r²SCAN+rVV10 single point with band energies (8 atoms, 50 k-points, bands at 103 k-points): 14 s on 16 vCPUs (Intel Xeon).", "r²SCAN+rVV10 single point with band energies, 5 runs (8 atoms, 50 k-points): from 18 s (bands at 11 k-points) to 27 s (bands at 33 k-points) on 4 vCPUs (Intel Xeon), summing to 1.9 min.", "Together these used 24 vCPU-minutes."]}}